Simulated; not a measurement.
{"formula": "C8H6F3IO6S", "space_group": "P-1", "property": "refractive index and optical absorption", "method": {"name": "r²SCAN+rVV10 by independent particles, moved to HSE06's gap, without excitons, local fields, phonons or spin–orbit coupling", "program": "dft", "known_error": "In our tests on three crystals of molecules or rare-gas atoms the refractive index was 6 to 9% too high, partly because their relaxed cells are denser than the measured ones."}, "notes": ["Local fields, which are strong in a molecule or a molecular ion, would lower the index most along its bonds, and can halve the birefringence, though they hardly changed a carbonate's. If p, d or f levels of I form a band edge, spin–orbit coupling mixes them, which can brighten a weak or forbidden transition, though not one that parity forbids, and can shrink the spread between polarisations.", "The onsets rest on HSE06's gap, which is too narrow in such crystals, and leave out excitons, which lower a real edge and so take back much of that error, or reverse it. In our two tests, that gap lay 0.3 and 0.4 eV above the measured edge of absorption.", "Coordinates of k are in the reciprocal axes of the conventional cell.", "The remaining notes are on the crystal's structure and ground state.", "In a crystal of molecules, the gap in r²SCAN+rVV10 was typically 35 to 45% narrower than by G₀W₀ in our tests."], "structure": {"cell": {"a": 5.174, "b": 9.711, "c": 11.957, "alpha": 99.66, "beta": 93.81, "gamma": 89.61}, "sites": [["C", "2i", 0.0011, 0.3569, 0.2354], ["C", "2i", 0.0718, 0.7343, 0.8643], ["C", "2i", 0.1266, 0.6431, 0.6655], ["C", "2i", 0.2746, 0.8275, 0.8667], ["C", "2i", 0.3249, 0.7383, 0.6694], ["C", "2i", 0.3847, 0.3656, 0.8703], ["C", "2i", 0.4024, 0.8303, 0.768], ["C", "2i", 0.3826, 0.0753, 0.2376], ["H", "2i", 0.0289, 0.2675, 0.0595], ["H", "2i", 0.0719, 0.5711, 0.5885], ["H", "2i", 0.1571, 0.4309, 0.2363], ["H", "2i", 0.1474, 0.9372, 0.1543], ["H", "2i", 0.3349, 0.899, 0.9434], ["H", "2i", 0.2119, 0.6435, 0.3768], ["O", "2i", 0.0298, 0.6886, 0.2667], ["O", "2i", 0.1114, 0.1423, 0.8546], ["O", "2i", 0.2783, 0.0774, 0.3293], ["O", "2i", 0.3261, 0.604, 0.4327], ["O", "2i", 0.3051, 0.9944, 0.1445], ["O", "2i", 0.3552, 0.1684, 0.691], ["S", "2i", 0.1838, 0.2327, 0.7754], ["I", "2i", 0.4787, 0.2397, 0.4748], ["F", "2i", 0.2436, 0.432, 0.9526], ["F", "2i", 0.4145, 0.6943, 0.0817], ["F", "2i", 0.4729, 0.4597, 0.8125]], "relaxed_in": "r²SCAN+rVV10", "starting_structure": "a measured one from the Crystallography Open Database"}, "values": {"refractive_index_at_long_wavelengths": 1.73, "electronic_permittivity": 2.99, "refractive_index_at_589_nm": 1.77, "refractive_index_at_589_nm_by_polarisation": {"at 42° from b": 1.52, "at 40° from a": 1.87, "at 37° from c": 1.89}, "birefringence_at_long_wavelengths": 0.326, "birefringence_at_589_nm": 0.366, "abbe_number": 24, "onset_of_direct_absorption_at_1_per_μm_eV": 4.35, "onset_above_band_gap_eV": 0.02, "onset_of_direct_absorption_at_10_per_μm_eV": 4.45, "direct_absorption_at_589_nm_per_μm": 0, "efficiency_of_an_ideal_solar_cell_0.5_μm_thick_by_direct_absorption_percent": 0.0}, "ground_state": {"method": "r²SCAN+rVV10", "program": "dft", "energy_above_hull_meV_per_atom": 298, "magnetic_order": "none"}, "notes_on_the_results": {"notes": ["Every transition is moved up by 0.82 eV, which makes the least direct gap 4.35 eV, as in HSE06. The band gap in HSE06 is 4.33 eV, and without phonons nothing is absorbed between the two.", "The transition across r²SCAN+rVV10's least direct gap, at the zone-boundary point k = (0.5, −0.5, 0), is forbidden or nearly so: its Kane energy 2|p|²/m is under 0.01 eV. The first transition at that point whose mean Kane energy is 1 eV or more lies 0.09 eV higher. But absorption is strong just above that gap, so the transition across the least direct gap doesn't describe the edge.", "Some polarisation reaches 1 per μm at 4.35 eV, and at 4.90 eV all of them do, a spread of 0.54 eV. The first polarisation lies at 32° from c and the last at 35° from b, 86° apart.", "Up to 11 eV, the mean ε₂, smoothed by 0.1 eV, has 6 peaks, of which the lowest in energy and the most prominent are 2.7 at 5.0 eV, 4.6 at 6.4 eV, 1.9 at 8.4 eV and 2.8 at 10.6 eV.", "The remaining notes are on the crystal's structure and ground state.", "Its volume ends 6% smaller than in the measured structure from which it began. The calculation leaves out thermal and zero-point expansion."]}, "run_times": {"this_property": ["HSE06 single point with band energies (50 atoms, 12 k-points, bands at 4 k-points): 39 s on 32 vCPUs (Intel Xeon).", "r²SCAN+rVV10 single point with independent-particle optics (50 atoms, 30 k-points, 252 bands, k·p interpolation between the k-points): 88 s on 16 vCPUs (Intel Xeon).", "r²SCAN+rVV10 single point with independent-particle optics (50 atoms, 30 k-points, 1 k-point for the optics, 80 empty bands): 62 s on 16 vCPUs (Intel Xeon).", "Together these used 61 vCPU-minutes."]}}